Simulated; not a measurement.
{"formula": "Ga2Al2GeO8", "space_group": "C2/m", "property": "electric field gradients and quadrupole couplings", "method": {"name": "r²SCAN", "program": "dft", "known_error": "In our tests on 74 crystals, 83 quadrupole couplings of various elements lay typically 10% from the measured ones, and within 25% four times in five, though small ones can be far off."}, "notes": ["The gradients are for atoms at rest. Vzz is the tensor's principal value of largest size. A coupling is the size of eQVzz/h, for the isotope's tabulated quadrupole moment Q (Stone, IAEA, INDC(NDS)-0833, 2021). A site's number counts its element's sites in the structure's order.", "The remaining notes are on the crystal's structure and ground state.", "The gap in r²SCAN is typically 20 to 30% too narrow, by our tests."], "caution": "Some of these results are doubtful; see the notes after them.", "values": {"sites": {"Ga": {"Vzz_1e21_V_per_m2": 3.82, "asymmetry": 0.91, "isotope": "69Ga", "quadrupole_coupling_size_MHz": 15.8, "highest_NQR_line_MHz": 8.92}, "Al": {"Vzz_1e21_V_per_m2": 0.9, "asymmetry": 0.9, "Vzz_axis": "at 66° to its shortest bond (to O)", "isotope": "27Al", "quadrupole_coupling_size_MHz": 3.17, "highest_NQR_line_MHz": 0.853}, "Ge": {"Vzz_1e21_V_per_m2": -8.27, "asymmetry": 0.46, "isotope": "73Ge", "quadrupole_coupling_size_MHz": 39.2, "highest_NQR_line_MHz": 6.42}, "O1": {"Vzz_1e21_V_per_m2": -6.64, "asymmetry": 0.39, "isotope": "17O", "quadrupole_coupling_size_MHz": 4.11, "highest_NQR_line_MHz": 1.2}, "O2": {"Vzz_1e21_V_per_m2": -9.95, "asymmetry": 0.63, "isotope": "17O", "quadrupole_coupling_size_MHz": 6.16, "highest_NQR_line_MHz": 1.73}, "O3": {"Vzz_1e21_V_per_m2": -1.33, "asymmetry": 0.62, "isotope": "17O", "quadrupole_coupling_size_MHz": 0.824, "highest_NQR_line_MHz": 0.232}, "O4": {"Vzz_1e21_V_per_m2": -9.48, "asymmetry": 0.41, "isotope": "17O", "quadrupole_coupling_size_MHz": 5.87, "highest_NQR_line_MHz": 1.71}}}, "structure": {"cell": {"a": 12.064, "b": 2.965, "c": 9.266, "beta": 124.79}, "sites": [["Ga", "4i", 0.237, 0, 0.6386], ["Al", "4i", 0.4648, 0, 0.285], ["Ge", "2a", 0, 0, 0], ["O", "4i", 0.1021, 0, 0.6945], ["O", "4i", 0.1658, 0, 0.2123], ["O", "4i", 0.3583, 0, 0.5413], ["O", "4i", 0.4462, 0, 0.0819]], "relaxed_in": "r²SCAN", "starting_structure": "a calculated one from the Open Quantum Materials Database"}, "ground_state": {"method": "r²SCAN", "program": "dft", "energy_above_hull_meV_per_atom": 23, "magnetic_order": "none"}, "notes_on_the_results": {"notes": ["By Löwdin's projections, Al's p orbital along the axis of Vzz holds 0.38 electrons, and the two across it 0.38 each on average. These counts move charge from anions to cations, so they compare only between sites with like neighbours, and to about 0.03 electron. In our tests an imbalance of under 0.2 electron followed the gradient poorly.", "Where the asymmetry is near 1, Vzz's sign and axis say little.", "The remaining notes are on the crystal's structure and ground state.", "Another structure of this formula, one from OQMD in space group C2/m too but with its atoms arranged differently, lies 18 meV per atom below the crystal."]}, "run_times": {"this_property": ["r²SCAN single point with electric field gradients (13 atoms, 300 k-points): 15 s on 4 vCPUs (AMD EPYC).", "r²SCAN single point (13 atoms, 300 k-points): 18 s on 4 vCPUs (AMD EPYC).", "Together these used 2.2 vCPU-minutes."]}}